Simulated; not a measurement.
{"formula": "BiMgVO5", "space_group": "P2_1/c", "property": "point defect", "of": {"defect": "Li on Mg's site"}, "method": {"name": "r²SCAN supercell at one k-point, searched from several starting structures in PBEsol, relaxed in VASP, given its energies by single points in our DFT code, corrected for its size, and set against HSE06's band edges", "program": "VASP 6.6.1 for the supercells' structures, with our DFT code for their energies, our DFT code for the band edges and the permittivity, and pydefect 0.10.1 for the correction", "known_error": "Twenty-four acceptors' levels were 0.26 eV from measured ones on average, and mostly too deep, and localised holes were up to 0.8 eV too deep; formation energies were 0.5 eV off for Schottky and Frenkel pairs, nearly all in halides, and a like calculation of neutral oxygen vacancies was 0.8 eV off. All those tests but the oxygen vacancies' had VASP's energies for the supercells, and not our DFT code's. The cells weren't relaxed again in our DFT code, which would usually change the energies only slightly. A capture's relaxation and emission peak are more sensitive to that."}, "notes": ["Charges from +3 to −1 were calculated, in a supercell of 96 atoms whose images lie 10.4 Å apart. There, at one mean-value k-point, away from Γ, VASP relaxed 15 defect structures with PBEsol, and then, with r²SCAN, the best at each charge that the defect held. A relaxation stops, often at its first step in the second functional, once it is predicted to gain under 4 meV more in the first or 8 meV in the second, and that gain is counted. One that runs out of steps may have up to 50 meV left. The size correction (after Kumagai and Oba) uses a static permittivity of 9 to 22 by axis.", "This Li has no valence electron left to give once the defect's charge is −1, so at +1 the further holes are on the host's atoms. Only the nearest neighbours are listed, so longer bonds may be left out. In such a compound of Bi and V, HSE06's gap may be too wide as well as too narrow, and the levels' depths err with it. The edges' error also passes into the formation energies of charged states, and of those with a shallow or localised carrier.", "The remaining notes are on the crystal's structure and ground state.", "With spin–orbit coupling a gap in r²SCAN is usually too narrow, so it needn't be nearer the real one than the gap without."], "caution": "Some of these results are doubtful; see the notes after them.", "structure": {"cell": {"a": 5.31, "b": 11.605, "c": 7.847, "beta": 113.03}, "sites": [["Bi", "4e", 0.0656, 0.0947, 0.1796], ["Mg", "4e", 0.4491, 0.079, 0.8236], ["V", "4e", 0.1897, 0.6492, 0.9732], ["O", "4e", 0.1493, 0.1729, 0.6311], ["O", "4e", 0.2373, 0.0261, 0.9837], ["O", "4e", 0.2569, 0.5731, 0.1741], ["O", "4e", 0.2958, 0.5699, 0.8261], ["O", "4e", 0.3261, 0.7145, 0.5155]], "relaxed_in": "r²SCAN", "starting_structure": "a calculated one from the Materials Project"}, "values": {"host_band_gap_eV": 4.4, "stable_charges": [1, 0, -1], "transition_levels": [{"charges": "+1/0", "above_valence_band_eV": null, "below_conduction_band_eV": null}, {"charges": "0/-1", "above_valence_band_eV": 0.87, "below_conduction_band_eV": 3.53, "kind": "hole localised at the defect"}], "formation_energy_with_fermi_level_at_valence_band_top_eV": {"+1": null, "0": 1.92, "-1": 2.79}, "formation_energy_with_fermi_level_in_mid_gap_eV": 0.59, "growth_for_these_energies": {"favours_the_defect": "most", "chemical_potentials_from_elements_at_0_K_eV": {"Li": -3.12, "Mg": -5.11}, "in_equilibrium_with": ["O₂ gas at 1000 K and 1 bar", "solid BiVO₄ from the Materials Project", "solid Bi₄V₂O₁₁ from the Materials Project", "solid Li₃VO₄ from the Materials Project"]}, "unpaired_electrons": {"+1": null, "0": 1, "-1": 0}, "capture_of_a_carrier": {"charge_before": 0, "captures": "electron", "zero_phonon_line_eV": 3.53, "relaxation_energy_eV": 1.39, "mean_phonon_energy_meV": 49, "huang_rhys_factor": 28.5, "classical_barrier_to_nonradiative_capture_eV": 0.83, "emission_peak_if_radiative_eV": 2.14, "emission_width_at_300_K_eV": 0.71}}, "ground_state": {"method": "r²SCAN", "program": "our DFT code", "energy_above_hull_meV_per_atom": 0, "magnetic_order": "none"}, "notes_on_the_results": {"notes": ["Aligned by the mean electrostatic potential, HSE06's valence-band top lies 0.50 eV below r²SCAN's, and its conduction-band bottom 0.45 eV above r²SCAN's, whose gap is 3.44 eV with the supercell's settings. These values leave out spin–orbit coupling, which narrows the ground state's gap by 0.11 eV. Unless it is said below, a deep level stays put while those edges move, so its depth changes by that edge's shift.", "The formation energies and levels are from single points in our DFT code with r²SCAN, at the same k-point, on the structures that VASP relaxed: the perfect cell's and the defect's at charges of +1, 0 and −1, and also as the trapped hole distorts it. The elements' energies are our DFT code's too, as the chemical potentials are. The structures, the spins, the orbitals that decide which states count and the relaxation that follows a capture are VASP's. So are r²SCAN's own gap and band edges above, and the energy by which the perfect crystal traps a carrier, which therefore compares only roughly with the energies here.", "The level (+1/0) isn't settled, since if the localised hole comes out too deep, it comes out too near the valence band. At the level (0/−1) the hole is localised on a pair of O that were 2.71 Å apart. Its energy is taken from the orbital that it empties, in the distorted cell with that orbital filled, since r²SCAN would spread it out, and moves with the valence-band top from r²SCAN to HSE06.", "At a charge of −1, it has 6 O at 2.01 to 2.25 Å, where Mg had 6 O at 2.03 to 2.14 Å. At a charge of +1, it has 6 O at 1.93 to 2.32 Å, where Mg had 6 O at 2.03 to 2.14 Å, and lies 0.3 Å off the site, and one O atom has moved 1.0 Å off its site, and two O have formed a bond of 1.46 Å. At a charge of 0 the defect has the localised hole. It is shared by two O, which close from 2.71 to 2.37 Å and hold 51% and 35% of its orbital.", "At a charge of 0 the defect can capture an electron from the conduction-band bottom, which frees 3.53 eV. The atoms then move, by 4.3 amu^½ Å in mass-weighted distance, and give 1.39 eV to phonons, so the emission peaks at 2.14 eV. Of that relaxation, 0.28 eV is the correction for the cell's size, mostly for the ions' polarisation beyond it. The motion and its forces are only those within the cell. By the forces that set off that motion, the phonons' mean energy is 49 meV, and so the Huang–Rhys factor is 29. That makes the band 0.61 eV wide at half its height in the cold, and 0.71 eV at 300 K. The two states' parabolas cross 0.83 eV up, which is the classical barrier to capture without light. Any error in HSE06's gap passes into these energies. Stiff modes rule the phonons' mean energy, so the Huang–Rhys factor is a lower bound. The electron is taken from its band's edge, though by this method it first traps itself in this crystal, by 0.79 eV, which would lower the zero-phonon line by as much. In our tests in GaN, this method's emission peaks were 0.15 to 0.9 eV too low.", "By this method a hole also traps itself in the perfect crystal, by 0.47 eV, so no more than the rest of its depth binds it to the defect.", "O₂ is taken as no richer than at 1000 K and 1 bar, and all else is at 0 K. With the Fermi level less than 1.61 eV below the conduction-band bottom its energy is below zero, so it would form until it had pushed the Fermi level back.", "With two or more holes, this defect may have a lower structure than the search found, since two O atoms can then bond, and not every pair was tried. So the values that this is likeliest to change aren't given, and the others are for the structures that were found.", "The remaining notes are on the crystal's structure and ground state.", "Learned potentials relaxed some other structures of this formula and put them higher, and DFT didn't calculate them, so one may still be lower.", "The ground state's band edges weren't searched for again with spin–orbit coupling, so its gap with that may be too wide.", "Without spin–orbit coupling, a wide gap in r²SCAN of an oxide of Bi is typically within about 10% of the measured edge of absorption."]}, "run_times": {"this_property": ["Our DFT code, r²SCAN single point (32 atoms, 24 k-points): 20 s on 4 vCPUs (AMD EPYC).", "Our DFT code, HSE06 single point with band energies (32 atoms, 12 k-points, bands at 5 k-points): 3.6 min on 16 vCPUs (AMD EPYC).", "Our DFT code, r²SCAN single point with band energies (32 atoms, 48 k-points, bands at 4 k-points): 12 s on 16 vCPUs (AMD EPYC).", "Our DFT code, r²SCAN DFPT Γ-point phonons, permittivity and Born charges with their ground state (32 atoms, 24 k-points, further k-points of its own for the field's response): 99 s on 16 vCPUs (AMD EPYC).", "pydefect, finite-size charge corrections, 24 runs: 2 to 5 s each on 4 vCPUs, summing to 54 s.", "Our DFT code, r²SCAN single point, 5 runs (96 atoms, 1 k-point): from 34 s (charged cell) to 96 s (spin-polarised) on 4 vCPUs (Intel Xeon), summing to 4.4 min.", "Our DFT code, r²SCAN single point with band energies (32 atoms, 48 k-points, bands at 13 k-points): 83 s on 4 vCPUs (Intel Xeon).", "Its runs, timed or not, include those on the perfect crystal, and any on an element, but not those behind its hull of competing phases."]}}